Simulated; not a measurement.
{"formula": "As4S3", "space_group": "Pnma", "property": "refractive index and optical absorption", "method": {"name": "r²SCAN+rVV10 by independent particles, moved to HSE06's gap, without excitons, local fields, phonons or spin–orbit coupling", "program": "dft", "known_error": "In our tests on three crystals of molecules or rare-gas atoms the refractive index was 6 to 9% too high, partly because their relaxed cells are denser than the measured ones."}, "notes": ["The onsets rest on HSE06's gap, which is too narrow in such crystals, and leave out excitons, which lower a real edge and so take back much of that error, or reverse it. In our two tests, that gap lay 0.3 and 0.4 eV above the measured edge of absorption.", "The remaining notes are on the crystal's structure and ground state.", "In a crystal of molecules, the gap in r²SCAN+rVV10 was typically 35 to 45% narrower than by G₀W₀ in our tests."], "structure": {"cell": {"a": 9.148, "b": 7.949, "c": 10.197}, "sites": [["As", "4c", 0.02, 0.25, 0.0722], ["As", "4c", 0.1577, 0.25, 0.5593], ["As", "8d", 0.1483, 0.5929, 0.7805], ["S", "4c", 0.3963, 0.25, 0.6149], ["S", "8d", 0.1655, 0.0375, 0.4134]], "relaxed_in": "r²SCAN+rVV10", "starting_structure": "a measured one from the Crystallography Open Database"}, "values": {"refractive_index_at_long_wavelengths": 2.59, "electronic_permittivity": 6.71, "refractive_index_at_589_nm": 2.79, "refractive_index_at_589_nm_by_polarisation": {"along a": 2.78, "along b": 2.76, "along c": 2.82}, "birefringence_at_long_wavelengths": 0.059, "birefringence_at_589_nm": 0.057, "abbe_number": null, "onset_of_direct_absorption_at_1_per_μm_eV": 3.08, "onset_above_band_gap_eV": 0.37, "onset_of_direct_absorption_at_10_per_μm_eV": 3.41, "direct_absorption_at_589_nm_per_μm": 0, "efficiency_of_an_ideal_solar_cell_0.5_μm_thick_by_direct_absorption_percent": 3.4}, "ground_state": {"method": "r²SCAN+rVV10", "program": "dft", "energy_above_hull_meV_per_atom": 16, "magnetic_order": "none"}, "notes_on_the_results": {"notes": ["Every transition is moved up by 0.59 eV, which makes the least direct gap 2.71 eV, as in HSE06. That is also its band gap.", "The transition across r²SCAN+rVV10's least direct gap, at Γ, is forbidden or nearly so: its Kane energy 2|p|²/m is under 0.01 eV. The first transition at that point whose mean Kane energy is 1 eV or more lies 0.71 eV higher.", "Direct absorption that is under 1 per μm, but can still matter in a thick piece, begins at the least direct gap of 2.71 eV.", "Some polarisation reaches 1 per μm at 3.04 eV, and at 3.17 eV all of them do, a spread of 0.12 eV. By axis, it is first reached at 3.04 eV along a, 3.11 eV along b and 3.17 eV along c.", "Up to 10 eV, the mean ε₂, smoothed by 0.1 eV, has peaks of 11 at 4.6 eV and 8.6 at 6.7 eV.", "The mean index rises by 0.1820 from 656 to 486 nm, for an Abbe number of 9.8, which doesn't count, since the crystal absorbs at or near those wavelengths.", "Sunlight (AM1.5G) offers 3.9 mA/cm² above the band gap of 2.71 eV, of which a film 500 nm thick on a mirror, with no reflection at its front, absorbs 1.6. With only the radiative loss of a perfect absorber with that gap, a film's efficiency would be 3.4%."]}, "run_times": {"this_property": ["HSE06 single point with band energies (28 atoms, 3×3×3 k-mesh, bands at 7 k-points): 2.2 min on 32 vCPUs (Intel Xeon).", "r²SCAN+rVV10 single point with independent-particle optics (28 atoms, 24 k-points, 12-point k-mesh for the optics, 289 bands, k·p interpolation between the k-points): 4.7 min on 4 vCPUs (Intel Xeon).", "r²SCAN+rVV10 single point with independent-particle optics (28 atoms, 24 k-points, 1 k-point for the optics, 50 empty bands): 25 s on 16 vCPUs (AMD EPYC).", "Together these used 95 vCPU-minutes."]}}